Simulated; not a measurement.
{"formula": "Ti4Pd3Au2", "space_group": "C2/m", "property": "relaxed structure and formation energy", "method": {"name": "r²SCAN", "program": "our DFT code", "known_error": "On alloys and other crystals with few anions or none in our tests, it missed measured formation enthalpies by 0.05 eV per atom and volumes by 1.5% on average. Its competing phases and elements may have used any of our builds. Put on one zero, their energies agreed within 0.13 meV per atom in nine of ten, but about one magnetic run in fifty ended in another state."}, "notes": ["A learned potential took the relaxation's first steps, and DFT finished it. No distortion of lower symmetry was looked for, except any that an order of spins or orbitals brings, so the crystal may be unstable against one.", "The values with spin–orbit coupling rest on a further run, with no atom moved and the spins started along c. All the others leave it out. In our tests on six compounds, our DFT code and VASP differed by 0.01 eV per atom on average in the coupling's effect on the formation energy.", "The hull is built from a list of measured and predicted phases of these elements, in the same method. Most of those were relaxed by a learned potential and then loosely by DFT, which in a few left the potential's cell as it was.", "In our tests the cohesive energies of 22 transition metals missed by 0.4 eV per atom on average, and a compound carries its elements' errors in proportion.", "The states at the Fermi level are averaged over about 0.1 eV.", "A label such as Ti1 counts that element's sites, in the structure's order.", "The formation energy is relative to ω-Ti (lower in r²SCAN than its usual form), fcc Pd (ferromagnetic in r²SCAN, unlike the real metal; the moments lower that metal by about 10 meV per Pd atom) and fcc Au.", "Our list of phases has no other structure of this formula, so none was compared.", "r²SCAN can give a metal moments that are too large, or that the real one lacks, and can choose the wrong order."], "structure": {"cell": {"a": 8.882, "b": 4.034, "c": 8.394, "beta": 107.64}, "sites": [["Ti", "4i", 0.0186, 0, 0.3426], ["Ti", "4i", 0.3382, 0, 0.118], ["Pd", "2a", 0, 0, 0], ["Pd", "4i", 0.3379, 0, 0.4423], ["Au", "4i", 0.3265, 0, 0.7852]], "relaxed_in": "r²SCAN", "before_relaxation": {"source": "a calculated one from the Alexandria database", "space_group": "C2/m", "cell": {"a": 8.939, "b": 3.968, "c": 8.592, "beta": 107.69}, "sites": [["Ti", "4i", 0.0128, 0, 0.3387], ["Ti", "4i", 0.3341, 0, 0.1086], ["Pd", "2a", 0, 0, 0], ["Pd", "4i", 0.3399, 0, 0.4431], ["Au", "4i", 0.3276, 0, 0.782]]}}, "values": {"formation_energy_eV_per_atom": -0.525, "energy_above_hull_meV_per_atom": 49, "cohesive_energy_eV_per_atom": 4.73, "band_gap_eV": 0.0, "states_at_fermi_level_per_eV_per_atom": 0.64, "unenhanced_sommerfeld_coefficient_mJ_per_K2_per_mol_of_atoms": 1.51, "density_g_per_cm3": 10.48, "volume_Å3_per_atom": 15.92, "magnetic_order": "antiferromagnetic", "kind_of_order_is_decided_in_this_method": true, "net_moment_μB_per_formula_unit": 0.0, "formation_energy_with_spin_orbit_eV_per_atom": -0.544, "band_gap_with_spin_orbit_eV": 0.0, "states_at_fermi_level_with_spin_orbit_per_eV_per_atom": 0.67, "dimensions_of_bonding": 3, "is_polar": false, "nearest_neighbours_Å": {"Ti–Pd": 2.7, "Ti–Au": 2.75}, "neighbours": {"Ti1": "6 Pd at 2.70 to 2.86 Å, 3 Ti (1 at 2.76 and 2 at 2.89 Å) and 3 Au (2 at 2.83 and 1 at 2.92 Å) [cuboctahedron]", "Ti2": "4 Pd (1 at 2.72, 2 at 2.82 and 1 at 2.86 Å), 4 Au (2 at 2.75, 1 at 2.76 and 1 at 2.84 Å) and 4 Ti (2 at 2.89 and 2 at 2.93 Å) [cuboctahedron]", "Pd1": "8 Ti (4 at 2.82, 2 at 2.83 and 2 at 2.86 Å) and 4 Au at 2.83 Å [cuboctahedron]", "Pd2": "6 Ti at 2.70 to 2.86 Å, 3 Pd (1 at 2.75 and 2 at 2.89 Å) and 3 Au (2 at 2.86 and 1 at 2.91 Å) [cuboctahedron]", "Au": "7 Ti at 2.75 to 2.92 Å and 5 Pd (2 at 2.83, 2 at 2.86 and 1 at 2.91 Å) [cuboctahedron]"}, "shortest_distances_of_other_pairs_Å": {"Au–Au": 3.97}, "lowest_mixture_of_other_formulas": [{"formula": "Ti2Pd3Au", "space_group": "P4mm", "share_of_atoms": 0.533, "formation_energy_eV_per_atom": -0.646, "structure_is_by_analogy": true}, {"formula": "Ti3Au", "space_group": "Pm-3n", "share_of_atoms": 0.267, "formation_energy_eV_per_atom": -0.387, "structure_is_from": "the Materials Project"}, {"formula": "TiPdAu", "space_group": "I4mm", "share_of_atoms": 0.2, "formation_energy_eV_per_atom": -0.63, "structure_is_from": "Alexandria"}], "energy_above_that_mixture_meV_per_atom": 49}, "repeats": [{"of": "relaxation and ground state", "report": ["VASP relaxed Ti₄Pd₃Au₂ again in r²SCAN, from our DFT code's structure but with its own starting spins, with VASP's own PAW files and energies of the elements. Our DFT code's values are in brackets.", "It has space group C2/m, with a = 8.875 Å (8.882 Å), b = 4.044 Å (4.034 Å), c = 8.384 Å (8.394 Å), β = 107.56° (107.64°), and no atom shifted by more than 0.003 Å within the cell.", "Formation energy: −0.526 eV per atom (−0.525).", "Volume: 15.94 Å³ per atom (15.92).", "Gap: 0.00 eV (0.00).", "Net moment: 0.00 μB per formula unit (0.00).", "Largest site moment: 0.75 μB (0.75).", "Magnetism: antiferromagnetic, with no net moment. Spins are parallel out to 2.93 Å, and opposed in all of the Ti1–Ti2 pairs at 3.85 Å and in all of the Ti2–Ti2 pairs at 3.95 Å. The moments within atomic spheres, whose radii are about 0.4 of each atom's shortest bond and so grow with it, are Ti1 ±0.67, Ti2 ±0.75 μB.", "This is the lowest state found from 26 collinear starts. On the structure relaxed from parallel spins, rougher runs with fewer k-points give the states these energies in meV per Ti, by the share of pairs that are opposed: this order (none of Ti1–Ti1 at 2.77 Å, none of Ti1–Ti2 at 2.90 Å, none of Ti2–Ti2 at 2.91 Å and all of Ti1–Ti2 at 3.84 Å), −10.0; parallel, 0; none of Ti1–Ti1 at 2.77 Å, none of Ti1–Ti2 at 2.90 Å, all of Ti2–Ti2 at 2.91 Å and all of Ti1–Ti2 at 3.84 Å, +1.2; all of Ti1–Ti1 at 2.77 Å, none of Ti1–Ti2 at 2.90 Å, none of Ti2–Ti2 at 2.91 Å and all of Ti1–Ti2 at 3.84 Å (0.4 to 0.8 μB on Ti), +11.2. With each relaxed and with the full k-points, this state lies 9.9 meV per Ti below parallel spins. The list leaves out further states, from +10.4 up."], "run_times": {"this_calculation": ["The learned potential PET-OMat, finite-difference Hessian to precondition DFT's relaxation, 4 runs: from 7 s to 12 s (both of those: 18 atoms) on 4 vCPUs, summing to 34 s."]}}], "run_times": {"relaxation_and_ground_state": ["The learned potential PET-MAD, first guess at the structure, which DFT may not use (9 atoms): 12 s on 4 vCPUs (Intel Xeon).", "Our DFT code, r²SCAN single point, 2 runs (9 atoms): 22 s (72 k-points, spin-polarised) and 28 s (320 k-points, light settings) on 4 vCPUs (Intel Xeon).", "Our DFT code, r²SCAN single point, 31 runs (spin-polarised): from 7 s (9 atoms, 320 k-points, light settings) to 2.2 min (18 atoms, 160 k-points, light settings) on 16 vCPUs, summing to 24 min.", "Our DFT code, r²SCAN relaxation, 4 runs (spin-polarised): from 53 s (9 atoms, 288 k-points, 8 steps) to 91 s (18 atoms, 162 k-points, 7 steps) on 16 vCPUs, summing to 4.6 min.", "Our DFT code, r²SCAN single point with band energies (18 atoms, 405 k-points, bands at 233 k-points, spin-polarised): 2.8 min on 16 vCPUs (Intel Xeon).", "Our DFT code, r²SCAN single point with density of states (18 atoms, 80 k-points, 640-point k-mesh for the density of states, spin-polarised): 70 s on 16 vCPUs (Intel Xeon).", "Our DFT code, r²SCAN+SOC single point with density of states (18 atoms, 80 k-points, 640-point k-mesh for the density of states): 4.2 min on 16 vCPUs (Intel Xeon).", "Together these used 10 vCPU-hours."]}}